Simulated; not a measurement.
{"film": "RuSi", "face": "CsCl-type RuSi(110)", "precursor": "Ru(C6H6)(chd)", "co_reactants": ["SiH3Cl"], "abbreviations": {"chd": "1,3-cyclohexadiene, C6H8", "C6H6": "benzene, C6H6"}, "about": "A calculated cycle of thermal atomic layer deposition (ALD), in growth on one face of the film itself, so it says nothing of nucleation on another material. Its values are calculated, and use a measurement only where they say so. The precursor and the process may never have been tried, and volatility wasn't calculated. * marks an adsorbed species, (g) a gas and (s) a solid. Formulas show which atoms are joined, and no multiple bonds.", "caveat": "In rev-vdW-DF2's tests of this slab with Cl, CO and an adatom, a finer k-mesh than the energies' moved an energy of adsorption by up to 0.03 eV (1.5%), a wider cell (where the site was the same) by 0.02 eV (1.1%), and more held layers by 0.04 eV (2.2%), where the percentages are of those energies' mean size. The film is taken to be this form of the crystal, though it may grow in another, or be amorphous.", "series": ["Thermal ALD on CsCl-type RuSi(110) with SiH3Cl, in which the metal's precursor changes", "Thermal ALD on CsCl-type RuSi(110) from Ru(C6H6)(chd), in which the co-reactant changes", "Thermal ALD from Ru(C6H6)(chd) and SiH3Cl, in which the film or its face changes"], "conditions": "Ru(C6H6)(chd) at 10 Pa for 2 s, then SiH3Cl at 100 Pa for 10 s, each followed by 5 s in vacuum.", "method": {"slab": "The slab was cut from the crystal at rev-vdW-DF2's lattice (a = 2.931 Å), and is 6.3 Å thick, with its lowest 50% of atoms held and Ru and Si outermost. In rev-vdW-DF2 it had the lowest surface energy of 8 endings of 5 low-index faces that aren't polar, each in its smallest cell, at chemical potentials midway between those of the film's equilibria with its two neighbouring solids.", "dft": "Plane-wave PAW DFT in our DFT code. Each adsorbed fragment and each step was calculated alone on a slab about 11 to 14 Å wide. Learned potentials proposed poses and paths, and rev-vdW-DF2 gave the structures and the adsorbates' harmonic vibrations. r²SCAN+rVV10, optB88-vdW and RPBE are single points on those. optB88-vdW is close kin to rev-vdW-DF2, so their agreement shows little. RPBE has no dispersion, and can leave a molecule unbound on those structures, which acts as a false barrier to its landing, so its kinetics means little for bulky precursors.", "network": "The steps were listed by rule: the loss of each ligand, the scissions of small fragments, chosen transfers of H and of ligands, and the ways to volatile products. A step outside that list may be faster. A metal complex or silane that any of our cycles doses is taken only in the pose in which it lands, even where a step makes it on the face. Some have a form that is lower by 0.2 to about 2 eV, so such a step can be far too slow. A larger ligand breaks down only by the one or two routes that a rough search with the learned potential PET-MAD found easiest, and takes H in one order. That choice matters: for one Ru precursor, adding other cycles' carbon fragments cut the growth 7 to 600 times, and the precursor's own deposition thousands of times.", "rates": "Harmonic transition-state theory, on the adsorbates' own modes less a saddle's lowest, with those under 50 cm⁻¹ raised to that, and ideal gases with their full entropy. There's no tunnelling, and equivalent paths count once. Diffusion and a molecule's landing in its adsorbed state are assumed to have no barrier. An atom joins or leaves a solid, with no barrier, as a bare adatom. On a flat face a lone one usually lies well above the solid, so the last ligand may leave more easily at a real step or island. A metal atom can also do so with one of the face's O, as at a kink, and in a further run with one halogen. Either can give etching, which may or may not be real. Where DFT's layers of a compound film's own elements, or of Al or Zn, gather into islands, atoms also pass straight between those and the solids, which can speed etching as well as growth, though a step's values are a lone adatom's. Other atoms first have to leave theirs.", "simulation": "Our own mean-field rate equations, with 15 sites a nm² and nothing fitted to measurements, ran from the clean face for up to 100 cycles. Residues can go on building up for thousands, so even a growth that isn't marked as still changing may later fall, or stop. By-products never return, one with a metal, Si or B but no C or H leaves no faster than its vapour pressure in that functional allows (where it isn't also a reactant, and the calculated solids and 100 Pa of O2 can make it up; RPBE's is often many powers of ten above the others', and can give false etching), and the face keeps its structure. In a cycle, residues stay on top and block the face, and a solid that their chemical potentials favour is only noted. The precursor was also run by itself, on the steps that all its cycles on this face share, and once more with its metal's carbides, nitrides, oxides and phosphides free to grow and one atomic layer of the film within reach. Any carbon of its own can also become graphite, with no barrier, in a third such run, and in no other. In those three its own O, and its N except on a nitride, are crowded as its other fragments are. No other solid has a surface of its own, so the model can miss the growth of an oxide that ends a real window. The cycles ended sooner only where they repeated exactly, or were very slow to integrate. Any others are marked as still changing if their deposit varied by over 5% plus 0.005 atoms a nm² in the last 30, unless they swing. A swing's mean can depend on the time steps. The metal and each calculated compound of the film's two elements can grow, with no barrier to nucleation or to mixing, though a bare metal atom reaches a compound only through its pure solid, and one atomic layer of the earlier film can react in each cycle, or in the whole of a reactant's run by itself. Many windows rest on that depth. Si or B that nothing takes up stays adsorbed, so its dose limits itself by assumption. Bare foreign adatoms that are under 1e-20 a site name no solid, unless the face also holds islands of them, or bare carbon chains. A gas whose solids weren't calculated is assumed to have another halide's vapour pressure: RuCl3 takes RuI3's. In rev-vdW-DF2 at 300 °C, 37 pairs of one metal's like chlorides, bromides and iodides, of which at least one was under 100 Pa, differed by a mean 0.8 powers of ten (6% of the free energy of vaporisation), and Mo's and Rh's fluorides by up to 4.", "crowding": "A fragment's binding weakens as in DFT's layers of it, or of one with the same two or more atoms other than H, and steeply beyond the densest, which a small cell can make too sharp for a large ligand. Any other, and NH3, is raised by the layer's spreading pressure times its van der Waals footprint, and if it's volatile by at most its binding. Any attraction in DFT's layers is left out, unless single atoms gather into islands. A gas with a calculated vapour pressure counts as volatile above 1e-4 Pa, a sharp switch that can itself start or stop the growth. Only this cycle's own layers lend their curves, so another cycle on this face may crowd the same fragment differently. A molecule that may lie on top of the layer takes almost no room, so one that evaporates slowly can pile up past a layer. A metal complex's saddle is raised as its reactants are, and any other by the mean of its two sides. There are no hydrogen bonds between unlike species, so NH3 and H2O are hindered too much. In 5678 of our rev-vdW-DF2 calculations of a fragment or a saddle in a layer of another, made after this rule was chosen, the mean rise was 0.52 eV, and 0.80 eV by this rule, whose mean error was 0.50 eV (77% of the rises' mean size). 40% of those layers were of O, CO, Cl or F, and 75% on pure metals. A full layer can jam, since a step's products need their whole size in it, which can give a false lack of growth. Growth can be very sensitive to those sizes: making one residue 7% smaller cut one cycle's a hundredfold, and giving fragments that differ only in H their own sizes, in place of one, moved some onsets by over 200 K, in several functionals alike. The model also assumes that H crowds only H, that bare metal atoms crowd only each other, that a co-reactant's own O, N, halogen, Si, B, Al or Zn species crowd only each other (but for O beside a halide or oxide precursor), and that all the rest crowd each other. In DFT's layers those groups do crowd each other. The assumption stands in for a real layer's defects and for reactions on top of it, so the groups' amounts can add up to more than a real face holds. One further run has a single group. Where a layer was calculated in two cells, and its lone fragment binds more strongly in the wider one than in the narrower, that gain is left out, as is any smaller repulsion."}, "checks_against_measurements": ["This model missed our pass mark against published processes (70% of each outcome right, and temperatures within 50 K, better than guessing their median and 75% in order). So did an earlier version, whose cases guided its changes. It ran at its own doses, on flat faces, and is fitted to no case, but wasn't built blind to any. Growth counted, self-limited or not, at any temperature that the paper tried, unless one foreign solid stayed favoured. The figures are rev-vdW-DF2's. Its new cases are too few for a pass. Of 6 processes that grew the metal, it grew it in 3, but all of those are just old cases with one more dose. In 6 that grew an oxide or a nitride, it grew no metal, but nothing else either. For 7 precursors, its temperatures of decomposition were a mean 219 K from the published ones (42% of the absolute temperature; +162 K with its sign), or 120 K (23%; +40 K) if their carbon can become graphite, against 85 K for guessing their median. Many of the published ones are only upper bounds, and one is disputed. On the old cases, which are no test of the changes, it grew the metal in 19 of the 24 that did (RPBE in 4, and rev-vdW-DF2 in 2 if every adsorbate crowds every other), and wrongly in 3 of the 11 that didn't. It was off by 78 K (16%; +58 K) in 18 lowest reported temperatures of growth, against 47 K for guessing, and by 267 K (50%; +255 K) in 8 of decomposition, or 126 K (24%; +37 K) with graphite, against 86 K. Temperatures outside 50 to 650 °C count as those ends, and without graphite 9 of the 15 precursors didn't decompose below 650 °C. Most of the processes that grew the metal burn the ligands of Ru, Rh or Ir, and none confirms the model's growth from a chloride, or of a silicide or an aluminide.", "Against the tabulated enthalpies of 26 whole reactions of 12 precursors (halides, carbonyls and RuO₄), for each molecule of precursor, the mean absolute error was 1.57 eV (47% of the mean size) in rev-vdW-DF2, 1.59 (47%) in r²SCAN+rVV10, 1.94 (57%) in optB88-vdW and 1.76 (52%) in RPBE. Every one was too far uphill in every method, so the methods' spread doesn't show this error. VASP repeated three of them in all but RPBE, and was a further 0.05 to 0.36 eV uphill (2% to 13% of the error). In rev-vdW-DF2, 93 differences between them of over 0.3 eV (5.1 on average) were 15% off, and 95% had the right sign. So rev-vdW-DF2 missed our pass mark (0.5 eV and 15%). For 3 that burn two precursors' ligands, the mean absolute error was 5.53 eV (8.9% of the mean size) in rev-vdW-DF2, 4.46 (7.1%) in r²SCAN+rVV10, 5.67 (9.1%) in optB88-vdW and 4.88 (7.8%) in RPBE. So rev-vdW-DF2 missed our pass mark (the same).", "Against 15 barriers of small molecules on Ru, Rh, Ir and NiAl, derived from measurements (three are those of functionals that match molecular beams, one of them RPBE), the mean absolute error was 0.41 eV (46% of the mean size) in rev-vdW-DF2, 0.50 (55%) in r²SCAN+rVV10, 0.35 (39%) in optB88-vdW and 0.16 (18%) in RPBE. On average rev-vdW-DF2 put the 7 from the gas 0.56 eV (77%) too low, the 5 splittings on the surface 0.29 eV (31%) too low and the 3 recombinations 0.28 eV (22%) too high. In rev-vdW-DF2, 29 differences between them of over 0.2 eV (0.87 on average) were 58% off, and 86% had the right sign. So rev-vdW-DF2 missed our pass mark (0.2 eV and 25%, with differences under 50% off and 85% right in sign). RPBE met it. Trends between faces are barely tested. No measured case had a halogen, a precursor or a large ligand, or was on Mo or a silicide.", "Against 9 binding energies of H, O and small molecules on Ru, Rh and Ir, derived from measurements, the mean absolute error was 0.33 eV (29% of the mean size) in rev-vdW-DF2, 0.49 (43%) in r²SCAN+rVV10, 0.33 (29%) in optB88-vdW and 0.29 (25%) in RPBE. In rev-vdW-DF2, all of them were too strong. RPBE's error is mostly that of NH₃ and two alkanes, which it binds too weakly or not at all. In rev-vdW-DF2, 7 differences between them of over 0.2 eV (0.61 on average) were 25% off, and 100% had the right sign. So rev-vdW-DF2 missed our pass mark (0.2 eV and 25%, with differences under 50% off and 85% right in sign). Trends between faces are barely tested. No measured case had a halogen, a precursor or a large ligand, or was on Mo or a compound."], "this_network": {"fragments": 75, "steps": {"with a saddle": 88, "with an estimated top": 6, "dropped, since a fragment of theirs falls apart by itself": 1}, "layers": 14}, "how_steps_are_given": "Each functional's list is the reaction energy and the barrier (electronic, in eV), and log10 of the rate constant per second at 200, 300 and 400 °C. All are for the bare face, and count from reactants that lie apart, so crowding changes them. A rate is the constant times each reactant's coverage, and a landing's is for one site at its dose's pressure. The bonds and the prefactor are rev-vdW-DF2's, and the prefactor goes with the electronic barrier at 300 °C. The lists of fastest steps rank only scissions, chosen transfers and desorption, and not additions or most other reverse steps, which may be faster.", "cycle": {"simulation": "rev-vdW-DF2's at 550 °C", "outcome": "self-limited growth, off the film's composition, with solid C favoured", "its last cycle's balance for each Ru atom, to two figures, without traces but with side reactions, which an endless supply of gas can make huge": "Ru(C6H6)(chd)(g) + 2.7 SiH3Cl(g) → 0.5 Ru2Si3(s) + 1.1 C6H6(g) + 1.2 SiCl2(g) + 2.8 C2H2(g) + 5 H2(g) + 0.09 HCl(g) + 0.18 Cl(g)", "route": "One closed route along that cycle's net flows, for one unit of Ru2Si3. Others run beside it, so its net reaction needn't be the balance.", "net": {"reaction": "2 Ru(C6H6)(chd)(g) + 6 SiH3Cl(g) → Ru2Si3(s) + 2 C6H6(g) + 3 SiCl2(g) + 6 C2H2(g) + 11 H2(g)", "electronic energy, and free energy at 200, 300 and 400 °C with each gas at 1 bar, in eV": {"rev-vdW-DF2": [12.56, 1.83, -0.11, -2.07], "r²SCAN+rVV10": [14.47, 3.74, 1.8, -0.16], "optB88-vdW": [12.52, 1.8, -0.14, -2.1], "RPBE": [11.41, 0.69, -1.25, -3.21]}, "agreement": "The functionals disagree on the sign at 300 °C, where they differ by up to 3.05 eV, or 370% of its mean size.", "by_other_methods": {"about": "Enthalpy at 298 K, partly from measurement. The gases and the solid's free atoms are in each method, in Gaussians, with rev-vdW-DF2's vibrations. The atoms condense by their elements' measured enthalpies of sublimation (CRC Handbook, 2000), and a compound forms from its elements in rev-vdW-DF2. It has no spin–orbit coupling, whose lowering of a heavy atom would put deposition further downhill. No rate or simulation uses it. Against the tabulated enthalpies of 12 reductions of gaseous halides and oxides by H₂, the mean absolute error was 0.46 eV (20% of the mean size) in ωB97M-V, 0.55 (23%) in ωB97M(2) and 0.35 (15%) in CCSD(T). So ωB97M-V missed our pass mark (0.5 eV and 15%). On the 26 reactions by which the slabs' methods were checked, the mean absolute error was 0.72 eV (21% of the mean size) in ωB97M-V, 0.85 (25%) in ωB97M(2) and 0.32 (9.4%) in CCSD(T). On the 3 that burn ligands, the mean absolute error was 1.68 eV (2.7% of the mean size) in ωB97M-V, 1.68 (2.7%) in ωB97M(2) and 0.32 (2.1%) in CCSD(T) (on the 1 that gave a value). No scored case had Rh or Ir.", "enthalpy_at_25_°C_eV": {"CCSD(T)": 11.4, "ωB97M-V": 10.83, "ωB97M(2)": 12.71}}}, "doses": [{"dose": "Ru(C6H6)(chd)", "sum": "2 Ru(C6H6)(chd)(g) + 3 Si* → Ru2Si3(s) + 2 C6H6(g) + 4 C2H2(g) + 4 H2(g) + 2 C2*", "steps": [{"step": "Ru(C6H6)(chd)(g) → Ru(C6H6)(chd)*", "times": "2", "rev-vdW-DF2": [-0.84, 0.0, 3.7, 3.7, 3.6], "r²SCAN+rVV10": [-1.0, 0.0, 3.7, 3.7, 3.6], "optB88-vdW": [-0.91, 0.0, 3.7, 3.7, 3.6], "RPBE": [0.45, 0.45, -6.2, -5.2, -4.4]}, {"step": "Ru(C6H6)(chd)* → Ru(cyclo[CCHCHCHCHCH])(chd)* + H*", "times": "2", "rev-vdW-DF2": [-1.32, 0.48, 8.1, 8.9, 9.4], "r²SCAN+rVV10": [-1.39, 0.49, 8.0, 8.7, 9.3], "optB88-vdW": [-1.26, 0.52, 7.6, 8.5, 9.0], "RPBE": [-0.32, 0.73, 5.4, 6.6, 7.5], "bonds_at_the_saddle": "C–H 1.46 Å", "log10_prefactor": 13.0}, {"step": "Ru(cyclo[CCHCHCHCHCH])(chd)* → Ru(chd)* + cyclo[CCHCHCHCHCH]*", "times": "2", "rev-vdW-DF2": [0.22, 0.87, 3.9, 5.6, 6.7], "r²SCAN+rVV10": [0.14, 0.92, 3.4, 5.1, 6.3], "optB88-vdW": [0.18, 0.76, 5.1, 6.5, 7.5], "RPBE": [-0.03, 0.56, 7.3, 8.3, 9.1], "bonds_at_the_saddle": "Ru–C 2.48 Å", "log10_prefactor": 13.2}, {"step": "Ru(chd)* → Ru(cyclo[CH2CHCHCHCHCH])* + H*", "times": "2", "rev-vdW-DF2": [0.09, 0.43, 9.7, 10.3, 10.8], "r²SCAN+rVV10": [0.08, 0.42, 9.9, 10.5, 10.9], "optB88-vdW": [0.16, 0.53, 8.6, 9.4, 10.0], "RPBE": [0.2, 0.48, 9.2, 9.9, 10.4], "bonds_at_the_saddle": "C–H 1.46 Å", "log10_prefactor": 14.1}, {"step": "Ru(cyclo[CH2CHCHCHCHCH])* → Ru* + cyclo[CH2CHCHCHCHCH]*", "times": "2", "note": "Its top is the highest of several saddles.", "rev-vdW-DF2": [1.1, 1.92, -8.0, -4.5, -2.1], "r²SCAN+rVV10": [1.04, 1.97, -8.5, -4.9, -2.4], "optB88-vdW": [1.13, 1.77, -6.4, -3.2, -1.0], "RPBE": [1.6, 2.35, -12.5, -8.3, -5.3], "bonds_at_the_saddle": "Ru–C 2.33 Å", "log10_prefactor": 12.4}, {"step": "cyclo[CH2CHCHCHCHCH]* → C6H6* + H*", "times": "2", "rev-vdW-DF2": [-0.01, 0.78, 7.3, 8.5, 9.3], "r²SCAN+rVV10": [-0.01, 0.85, 6.5, 7.8, 8.8], "optB88-vdW": [-0.03, 0.76, 7.4, 8.6, 9.5], "RPBE": [-0.05, 0.71, 8.0, 9.1, 9.9], "bonds_at_the_saddle": "C–H 1.46 Å", "log10_prefactor": 15.3}, {"step": "C6H6* → C6H6(g)", "times": "2", "rev-vdW-DF2": [0.74, 0.74, 9.3, 10.6, 11.4], "r²SCAN+rVV10": [0.82, 0.82, 8.5, 9.9, 10.8], "optB88-vdW": [0.64, 0.64, 10.4, 11.5, 12.2], "RPBE": [-0.68, 0.0, 13.0, 13.1, 13.1], "log10_prefactor": 17.1}, {"step": "cyclo[CCHCHCHCHCH]* → cyclo[CCCHCHCHCH]* + H*", "times": "2", "rev-vdW-DF2": [0.55, 0.93, 4.7, 6.3, 7.4], "r²SCAN+rVV10": [0.63, 1.01, 3.9, 5.6, 6.8], "optB88-vdW": [0.55, 0.96, 4.4, 6.0, 7.1], "RPBE": [0.35, 0.74, 6.7, 7.9, 8.7], "bonds_at_the_saddle": "C–H 1.69 Å", "log10_prefactor": 14.4}, {"step": "cyclo[CCCHCHCHCH]* → CCHCHCHCHC*", "times": "2", "rev-vdW-DF2": [0.52, 1.14, 1.2, 3.2, 4.6], "r²SCAN+rVV10": [0.49, 1.11, 1.6, 3.5, 4.9], "optB88-vdW": [0.64, 1.2, 0.6, 2.7, 4.2], "RPBE": [1.04, 1.47, -2.3, 0.3, 2.2], "bonds_at_the_saddle": "C–C 2.04 Å", "log10_prefactor": 13.3}, {"step": "CCHCHCHCHC* → CHCHCHC* + CHC*", "times": "2", "rev-vdW-DF2": [0.8, 1.38, -0.8, 1.6, 3.4], "r²SCAN+rVV10": [0.71, 1.46, -1.6, 1.0, 2.8], "optB88-vdW": [0.87, 1.28, 0.2, 2.5, 4.1], "RPBE": [0.97, 1.4, -1.0, 1.5, 3.3], "bonds_at_the_saddle": "C–C 2.25 Å", "log10_prefactor": 13.8}, {"step": "CHCHCHC* → CHCHC* + CH*", "times": "2", "rev-vdW-DF2": [0.31, 1.54, -2.5, 0.2, 2.1], "r²SCAN+rVV10": [0.36, 1.6, -3.2, -0.3, 1.7], "optB88-vdW": [0.23, 1.63, -3.5, -0.6, 1.5], "RPBE": [0.34, 1.57, -2.8, 0.0, 1.9], "bonds_at_the_saddle": "C–C 2.14 Å", "log10_prefactor": 13.7}, {"step": "CHCHC* → CHC* + CH*", "times": "2", "rev-vdW-DF2": [0.96, 1.49, -1.6, 1.1, 2.9], "r²SCAN+rVV10": [0.94, 1.5, -1.7, 1.0, 2.9], "optB88-vdW": [1.07, 1.61, -2.8, 0.1, 2.1], "RPBE": [1.08, 1.64, -3.2, -0.2, 1.8], "bonds_at_the_saddle": "C–C 2.09 Å", "log10_prefactor": 14.2}, {"step": "CH* → C* + H*", "times": "4", "rev-vdW-DF2": [0.42, 1.08, 3.0, 4.8, 6.1], "r²SCAN+rVV10": [0.34, 1.17, 2.0, 4.0, 5.4], "optB88-vdW": [0.44, 1.0, 3.9, 5.5, 6.7], "RPBE": [0.61, 1.19, 1.8, 3.8, 5.2], "bonds_at_the_saddle": "C–H 1.75 Å", "log10_prefactor": 14.3}, {"step": "CHC* + H* → C2H2*", "times": "4", "rev-vdW-DF2": [-0.38, 0.8, 4.3, 5.7, 6.8], "r²SCAN+rVV10": [-0.42, 0.88, 3.4, 5.0, 6.2], "optB88-vdW": [-0.45, 0.82, 4.1, 5.6, 6.6], "RPBE": [-0.46, 0.81, 4.2, 5.7, 6.7], "bonds_at_the_saddle": "C–H 1.57 Å", "log10_prefactor": 12.8}, {"step": "C2H2* → C2H2(g)", "times": "4", "rev-vdW-DF2": [1.87, 1.87, -1.9, 1.5, 3.8], "r²SCAN+rVV10": [2.08, 2.08, -4.2, -0.4, 2.2], "optB88-vdW": [1.77, 1.77, -0.8, 2.3, 4.5], "RPBE": [1.11, 1.11, 6.2, 8.1, 9.5], "log10_prefactor": 17.9}, {"step": "2 C* → C2*", "times": "2", "note": "Its top isn't a converged saddle, but is held where a learned potential's was.", "rev-vdW-DF2": [-0.04, 0.5, 2.7, 4.3], "r²SCAN+rVV10": [0.17, 1.46, -2.1, 0.6, 2.5], "optB88-vdW": [-0.14, 1.2, 0.7, 2.9, 4.4], "RPBE": [-0.55, 1.02, 2.6, 4.4, 5.7], "log10_prefactor": 13.4}, {"step": "2 H* → H2*", "times": "4", "rev-vdW-DF2": [0.1, 0.2, 10.9, 11.2, 11.5], "r²SCAN+rVV10": [0.07, 0.17, 11.2, 11.5, 11.7], "optB88-vdW": [0.12, 0.24, 10.4, 10.8, 11.2], "RPBE": [0.05, 0.16, 11.3, 11.6, 11.8], "bonds_at_the_saddle": "H–H 1.32 Å", "log10_prefactor": 12.9}, {"step": "H2* → H2(g)", "times": "4", "rev-vdW-DF2": [0.35, 0.35, 11.5, 12.1, 12.4], "r²SCAN+rVV10": [0.48, 0.48, 10.1, 10.9, 11.4], "optB88-vdW": [0.26, 0.26, 12.5, 12.8, 13.1], "RPBE": [0.13, 0.13, 13.0, 13.1, 13.1], "log10_prefactor": 15.1}, {"step": "Ru* → Ru(s)", "times": "2", "reaction_energy_eV": {"rev-vdW-DF2": -1.86, "r²SCAN+rVV10": -1.65, "optB88-vdW": -1.77, "RPBE": -1.63}}, {"step": "2/3 Ru(s) + Si* → 1/3 Ru2Si3(s)", "times": "3", "reaction_energy_eV": {"rev-vdW-DF2": -1.12, "r²SCAN+rVV10": -1.31, "optB88-vdW": -1.09, "RPBE": -1.26}}]}, {"dose": "SiH3Cl", "sum": "6 SiH3Cl(g) + 2 C2* → 3 SiCl2(g) + 2 C2H2(g) + 7 H2(g) + 3 Si*", "steps": [{"step": "SiH3Cl(g) → SiH3Cl*", "times": "6", "rev-vdW-DF2": [-1.68, 0.0, 5.0, 5.0, 4.9], "r²SCAN+rVV10": [-1.9, 0.0, 5.0, 5.0, 4.9], "optB88-vdW": [-1.5, 0.0, 5.0, 5.0, 4.9], "RPBE": [-0.93, 0.0, 5.0, 5.0, 4.9]}, {"step": "SiH3Cl* → SiH2Cl* + H*, with no saddle by assumption", "times": "6", "note": "Many starts of SiH3Cl* fell apart as they relaxed on the learned potential PET-MAD, so the simulation lets it split and rejoin with no saddle, beside any path that has one. DFT didn't test that.", "reaction_energy_eV": {"rev-vdW-DF2": -0.01, "r²SCAN+rVV10": 0.03, "optB88-vdW": -0.04, "RPBE": 0.01}}, {"step": "SiH2Cl* → SiHCl* + H*", "times": "6", "rev-vdW-DF2": [0.22, 0.52, 8.7, 9.6, 10.2], "r²SCAN+rVV10": [0.29, 0.63, 7.5, 8.6, 9.4], "optB88-vdW": [0.22, 0.55, 8.4, 9.3, 10.0], "RPBE": [0.25, 0.58, 8.0, 9.1, 9.8], "bonds_at_the_saddle": "Si–H 3.51 Å", "log10_prefactor": 14.2}, {"step": "SiHCl* → SiCl* + H*", "times": "6", "rev-vdW-DF2": [0.0, 10.5, 11.0, 11.3], "r²SCAN+rVV10": [-0.04, 10.4, 10.9, 11.3], "optB88-vdW": [0.09, 0.44, 9.3, 10.0, 10.5], "RPBE": [0.02, 0.37, 10.0, 10.6, 11.0], "bonds_at_the_saddle": "Si–H 3.38 Å", "log10_prefactor": 13.9}, {"step": "SiCl* → Cl* + Si*", "times": "3", "rev-vdW-DF2": [0.71, 0.82, 3.9, 5.4, 6.5], "r²SCAN+rVV10": [0.86, 0.99, 2.1, 4.0, 5.2], "optB88-vdW": [0.72, 0.79, 4.2, 5.7, 6.7], "RPBE": [1.0, 1.05, 1.4, 3.4, 4.7], "bonds_at_the_saddle": "Si–Cl 2.49 Å", "log10_prefactor": 12.6}, {"step": "SiCl* + Cl* → SiCl2*", "times": "3", "rev-vdW-DF2": [-0.42, 0.13, 10.8, 11.0, 11.2], "r²SCAN+rVV10": [-0.42, 0.17, 10.4, 10.7, 10.9], "optB88-vdW": [-0.49, 0.09, 11.2, 11.4, 11.5], "RPBE": [-0.52, 0.13, 10.8, 11.0, 11.2], "bonds_at_the_saddle": "Si–Cl 2.58 Å", "log10_prefactor": 12.2}, {"step": "SiCl2* → SiCl2(g)", "times": "3", "rev-vdW-DF2": [2.54, 2.54, -9.3, -4.8, -1.6], "r²SCAN+rVV10": [2.88, 2.88, -12.9, -7.7, -4.1], "optB88-vdW": [2.48, 2.48, -8.6, -4.2, -1.1], "RPBE": [1.82, 1.82, -1.5, 1.6, 3.8], "log10_prefactor": 17.6}, {"step": "C2* + H* → CHC*", "times": "2", "rev-vdW-DF2": [-0.86, 0.71, 5.2, 6.5, 7.4], "r²SCAN+rVV10": [-0.96, 0.75, 4.8, 6.1, 7.1], "optB88-vdW": [-0.74, 0.66, 5.7, 6.9, 7.7], "RPBE": [-0.86, 0.74, 4.8, 6.2, 7.1], "bonds_at_the_saddle": "C–H 1.50 Å", "log10_prefactor": 12.7}, {"step": "CHC* + H* → C2H2*", "times": "2", "values": "as above"}, {"step": "C2H2* → C2H2(g)", "times": "2", "values": "as above"}, {"step": "2 H* → H2*", "times": "7", "values": "as above"}, {"step": "H2* → H2(g)", "times": "7", "values": "as above"}]}]}, "competing_reactions": {"fastest_steps_of_each_reactant_and_ligand": {"Ru(C6H6)(chd)*": [{"step": "Ru(C6H6)(chd)* → Ru(C6H6)(chd)(g)", "rev-vdW-DF2": [0.84, 0.84, 9.1, 10.6, 11.5], "r²SCAN+rVV10": [1.0, 1.0, 7.5, 9.2, 10.4], "optB88-vdW": [0.91, 0.91, 8.3, 9.9, 11.0], "RPBE": [-0.45, 0.0, 13.0, 13.1, 13.1], "log10_prefactor": 18.0}, {"step": "Ru(C6H6)(chd)* → Ru(cyclo[CCHCHCHCHCH])(chd)* + H*", "values": "as above"}, {"step": "Ru(C6H6)(chd)* → Ru(cyclo[CH2CHCHCHCHCH])(C6H6)* + H*", "rev-vdW-DF2": [-0.71, 0.58, 7.6, 8.5, 9.2], "r²SCAN+rVV10": [-0.67, 0.62, 7.1, 8.1, 8.9], "optB88-vdW": [-0.46, 0.59, 7.5, 8.4, 9.1], "RPBE": [0.91, 0.91, 3.0, 4.5, 5.6], "bonds_at_the_saddle": "C–H 1.69 Å", "log10_prefactor": 13.6}], "SiH3Cl*": [{"step": "SiH3Cl* → SiH2Cl* + H*, with no saddle by assumption", "values": "as above"}, {"step": "SiH3Cl* → SiH2Cl* + H*", "rev-vdW-DF2": [-0.01, 10.4, 10.9, 11.3], "r²SCAN+rVV10": [0.03, 0.42, 9.4, 10.1, 10.7], "optB88-vdW": [-0.04, 10.4, 10.9, 11.3], "RPBE": [0.01, 0.38, 9.9, 10.5, 11.0], "bonds_at_the_saddle": "Si–H 3.26 Å", "log10_prefactor": 13.9}, {"step": "SiH3Cl* → SiH3* + Cl*", "rev-vdW-DF2": [0.34, 0.8, 4.7, 6.1, 7.1], "r²SCAN+rVV10": [0.43, 0.87, 3.9, 5.5, 6.6], "optB88-vdW": [0.29, 0.83, 4.3, 5.8, 6.9], "RPBE": [0.48, 1.01, 2.4, 4.2, 5.5], "bonds_at_the_saddle": "Si–Cl 2.86 Å", "log10_prefactor": 13.1}, {"step": "SiH3Cl* → SiH3Cl(g)", "rev-vdW-DF2": [1.68, 1.68, -1.1, 1.9, 4.0], "r²SCAN+rVV10": [1.9, 1.9, -3.4, 0.0, 2.4], "optB88-vdW": [1.5, 1.5, 0.9, 3.6, 5.4], "RPBE": [0.93, 0.93, 6.9, 8.5, 9.7], "log10_prefactor": 16.7}], "chd*": [{"step": "chd* → cyclo[CH2CHCHCHCHCH]* + H*", "rev-vdW-DF2": [0.16, 0.89, 5.6, 7.0, 7.9], "r²SCAN+rVV10": [0.17, 0.97, 4.8, 6.3, 7.3], "optB88-vdW": [0.19, 0.91, 5.4, 6.8, 7.7], "RPBE": [0.97, 4.8, 6.3, 7.3], "bonds_at_the_saddle": "C–H 1.65 Å", "log10_prefactor": 14.8}, {"step": "chd* → chd(g)", "rev-vdW-DF2": [1.53, 1.53, 2.6, 5.3, 7.1], "r²SCAN+rVV10": [1.67, 1.67, 1.2, 4.1, 6.1], "optB88-vdW": [1.41, 1.41, 3.9, 6.4, 8.1], "RPBE": [0.05, 0.05, 13.0, 13.1, 13.1], "log10_prefactor": 18.8}], "C6H6*": [{"step": "C6H6* → C6H6(g)", "values": "as above"}, {"step": "C6H6* → cyclo[CCHCHCHCHCH]* + H*", "rev-vdW-DF2": [0.36, 1.12, 3.2, 5.1, 6.4], "r²SCAN+rVV10": [0.3, 1.18, 2.6, 4.6, 6.0], "optB88-vdW": [0.34, 1.11, 3.4, 5.2, 6.5], "RPBE": [0.38, 0.89, 5.8, 7.2, 8.2], "bonds_at_the_saddle": "C–H 1.76 Å", "log10_prefactor": 15.0}]}, "the_precursor_alone": {"about": "One dose and purge of the precursor on the clean face at 400 °C, in rev-vdW-DF2's simulation.", "gases_given_off_less_taken_up_per_nm2": {"H2(g)": 2.6, "Ru(C6H6)(chd)(g)": -1.5, "C6H6(g)": 0.75}, "left_on_each_nm2": {"cyclo[CCCHCHCHCH]*": 1.2, "Ru(cyclo[CH2CHCHCHCHCH])*": 0.84, "CCHCHCHC*": 0.19, "C2*": 0.1}, "one_of_its_routes": "Ru(C6H6)(chd)(g) → Ru(cyclo[CH2CHCHCHCHCH])* + cyclo[CCCHCHCHCH]* + 3/2 H2(g)", "steps": [{"step": "Ru(C6H6)(chd)(g) → Ru(C6H6)(chd)*", "values": "as above"}, {"step": "Ru(C6H6)(chd)* → Ru(cyclo[CCHCHCHCHCH])(chd)* + H*", "values": "as above"}, {"step": "Ru(cyclo[CCHCHCHCHCH])(chd)* → Ru(chd)* + cyclo[CCHCHCHCHCH]*", "values": "as above"}, {"step": "Ru(chd)* → Ru(cyclo[CH2CHCHCHCHCH])* + H*", "values": "as above"}, {"step": "cyclo[CCHCHCHCHCH]* → cyclo[CCCHCHCHCH]* + H*", "values": "as above"}, {"step": "2 H* → H2*", "times": "3/2", "values": "as above"}, {"step": "H2* → H2(g)", "times": "3/2", "values": "as above"}]}, "by_thermodynamics": {"about": "Each reactant's most favourable overall reaction by itself or with the film, whatever its rate, among the calculated solids and this network's gases, by rev-vdW-DF2's free energy at 300 °C.", "Ru(C6H6)(chd)": {"reaction": "Ru(C6H6)(chd)(g) → Ru(s) + 17/2 C(s) + 7/2 CH4(g)", "electronic energy, and free energy at 200, 300 and 400 °C with each gas at 1 bar, in eV": {"rev-vdW-DF2": [-5.39, -7.0, -7.3, -7.58], "r²SCAN+rVV10": [-5.57, -7.17, -7.47, -7.75], "optB88-vdW": [-5.54, -7.15, -7.45, -7.73], "RPBE": [-4.44, -6.05, -6.35, -6.63]}, "agreement": "The functionals agree on the sign at 300 °C, where they differ by up to 1.12 eV, or 16% of its mean size."}, "SiH3Cl": {"reaction": "3/2 RuSi(s) + SiH3Cl(g) → 3/4 Ru2Si3(s) + 1/4 SiCl4(g) + 3/2 H2(g)", "electronic energy, and free energy at 200, 300 and 400 °C with each gas at 1 bar, in eV": {"rev-vdW-DF2": [-0.65, -0.96, -1.01, -1.07], "r²SCAN+rVV10": [-0.55, -0.85, -0.91, -0.97], "optB88-vdW": [-0.64, -0.95, -1.0, -1.06], "RPBE": [-0.43, -0.73, -0.79, -0.85]}, "agreement": "The functionals agree on the sign at 300 °C, where they differ by up to 0.22 eV, or 24% of its mean size."}}, "decomposition_in_the_gas": {"method": "Single points in Gaussian bases in our DFT code, on PBE0-D3(BJ) structures, for the single steps that a search with the learned potential OrbMol-v2 found likeliest. Saddles have transition-state theory's rates, and bonds that break without one a ceiling, from rejoining at every collision. The rates are for 10 Pa of the vapour in 100 Pa of N2, and are forward ones alone, so less is lost where the products rejoin. Surfaces, chains and routes of several steps aren't counted, and can be far faster. Against 5 measured rates of silanes' and aluminium alkyls' eliminations at high pressure, the rates were off by a mean factor of 18.1 in ωB97M-V, 19.8 in PBE0-D3(BJ) and 86.0 in r²SCAN-D4. As free-energy barriers, in ωB97M-V, 8 differences between them of over 0.2 eV (0.68 on average) were 29% off, and 100% had the right sign. So ωB97M-V missed our pass mark (tenfold, with differences under 50% off and 85% right in sign). No transition metal's rate was checked, nor the slowing at low pressure. These rates aren't in the simulation.", "Ru(C6H6)(chd)": {"fastest_at_400_°C": "Ru(C6H6)(chd) → Ru(chd) + C6H6", "doubts": ["A cyclic diene can pass its hydrogens to the metal and on to another ligand, or lose them as H2, in several steps, which the total lacks.", "Some of these results are doubtful; see the notes after them."], "log10 of a ceiling on the calculated channels' forward rate per second at 200, 300 and 400 °C": {"ωB97M-V": [-14.0, -8.3, -4.3], "PBE0-D3(BJ)": [-14.0, -8.3, -4.3], "r²SCAN-D4": [-15.0, -9.1, -5.0], "ωB97M(2)": [-20.2, -13.4, -8.6], "CCSD(T)": [-17.6, -11.3, -6.8]}, "notes_on_the_results": {"doubts": ["ωB97M-V's energy of Ru(C6H6)(chd) → Ru(chd) + C6H6 is 33 kJ/mol below CCSD(T)'s 338 (both electronic), so the main value is unsure.", "The energy of Ru(C6H6)(chd) → Ru(chd) + C6H6 by ωB97M(2) lies 47 kJ/mol outside the other functionals' 305 to 314 (all electronic). Either side may be wrong."]}}, "SiH3Cl": {"fastest_at_400_°C": "SiH3Cl → SiHCl + H2", "log10 of the calculated channels' forward rate per second at 200, 300 and 400 °C": {"ωB97M-V": [-16.1, -11.2, -7.7], "PBE0-D3(BJ)": [-14.9, -10.2, -6.9], "r²SCAN-D4": [-14.4, -9.8, -6.6], "ωB97M(2)": [-17.2, -12.1, -8.5], "CCSD(T)": [-16.5, -11.5, -8.0]}}}}, "simulated_growth": {"about": "Simulated every 25 °C. Growth is the metal's atoms a nm² in the last cycle, and counts from 0.15. It's unlimited, as in chemical vapour deposition, if it's over 30 or if a dose of the precursor by itself still deposits over a quarter as much after 200 to 1,900 s of it, on the shared steps, which lack any traps or routes that this cycle's add. That deposit may then still be changing, by tenfold or more. What one reactant deposits otherwise is named at about that share, and etching is a net loss of the metal. Such rates assume an endless supply of gas. Self-limited growth needn't be saturated, since the cycle may clear the residues that stop a reactant by itself. A window is where growth is self-limited, the metal's share of the deposit is within 9 at.% of the film's, the precursor doesn't go on depositing with its residues, and no foreign solid is named. One is named only if it's favoured at the end of every dose (in unlimited growth, of the precursor's), among the elements and the incomplete set of compounds, nearly all binary, that were calculated. The face also has to hold over one atom a nm² of each of its foreign elements, even if only in whole ligands, so a solid may be favoured within a window too. Of several, the one that gains most for each of its atoms is named, though another may be more stable. All four functionals put every checked deposition from a halide, a carbonyl or RuO4 too far uphill, by about half of its enthalpy's mean size, so a lack of growth, or etching, may be false even where they agree.", "doubt": "Any metal from the precursor by itself grows at this compound face's rates, though it would soon cover the face, so such growth may be false. The precursor's carbon has no sink in the model's main runs, so any that stays shuts the face, and limits the growth by assumption. A lack of deposition by the precursor alone, or a window's upper end, is therefore no sign that it's stable. In the other limit, if its carbon can also become graphite with no barrier, which may be too easy, the precursor alone first goes on depositing at 425 °C in rev-vdW-DF2. Only bare C atoms and chains become graphite, so any other fragments can jam the face, and delay that by over 100 K. Near or below the simulated amounts of SiCl*, DFT's layers rebuild the face or react, so their saturation is unsure, and a real face may go on reacting.", "rev-vdW-DF2": {"outcomes": {"50 °C": "no growth of RuSi", "75 to 250 °C": "no growth of RuSi, with solid C favoured", "275 to 525 °C": "no growth of RuSi, with solid SiC favoured", "550 to 650 °C": "self-limited growth, off the film's composition, with solid C favoured"}, "°C": [100, 150, 200, 250, 300, 350, 400], "Ru in a cycle": [0, 0, 0, 0, 0, 0.0096, 0.0078], "Si in a cycle": [0, 0, 0, 0, 0, 0.014, 0.012], "Ru from the precursor alone, with no sink for its carbon": [0, 0, 0, 0, 0, 0, 0.024], "Ru from the precursor alone, if its residues can form solids, and its carbon graphite, with no barrier": [0, 0, 0, 0, 0, 0.0051, 0.069], "still_changing_in_the_last_cycle": "375 °C", "C left in broken ligands by its first dose": [8.5, 6.5, 6.3, 6.1, 6.5, 8.5, 8.7], "at_400_°C_where_the_cycles_give_no_growth": {"left_on_each_nm2": {"Si*": 15, "CCHCHCHC*": 1.5, "cyclo[CCCHCHCHCH]*": 1.1, "C2*": 0.45}, "most_limiting_step": "The face is still slowly filling with C, of which the doses remove less than they bring."}}, "r²SCAN+rVV10": {"outcomes": {"50 °C": "no growth of RuSi", "75 to 350 °C": "no growth of RuSi, with solid C favoured", "375 to 450 °C": "no growth of RuSi, with solid SiC favoured", "475 °C": "no growth of RuSi, with solid C favoured", "500 °C": "self-limited growth, off the film's composition, with solid C favoured", "525 to 650 °C": "self-limited growth, off the film's composition, with solid C favoured; the precursor by itself deposits more if its residues can form RuC (which is unstable to its elements at 300 °C, and so stands for an impure film)"}, "°C": [100, 150, 200, 250, 300, 350, 400], "Ru in a cycle": [0, 0, 0, 0, 0, 0.0069, 0.013], "Si in a cycle": [0, 0, 0, 0, 0, 0.0055, 0.02], "Ru from the precursor alone, with no sink for its carbon": [0, 0, 0, 0, 0, 0, 0.025], "Ru from the precursor alone, if its residues can form solids, and its carbon graphite, with no barrier": [0, 0, 0, 0, 0, 0, 0.038], "still_changing_in_the_last_cycle": "375 to 425 °C", "where_the_layer_swings_from_cycle_to_cycle_so_that_the_last_ones'_mean_is_given": "450 °C", "C left in broken ligands by its first dose": [9.8, 9.2, 6.7, 6.6, 6.4, 6.4, 7.0], "at_400_°C_where_the_cycles_give_no_growth": {"left_on_each_nm2": {"Si*": 13, "cyclo[CCCHCHCHCH]*": 1.4, "SiCl*": 1.3, "CCHCHCHC*": 1.2}, "most_limiting_step": "None was confirmed. Making Ru(C6H6)(chd)* → Ru(cyclo[CH2CHCHCHCHCH])(C6H6)* + H* ten times faster both ways raises the growth a few cycles later from 0.012 to 0.027, the most of 3 tried that pile up no residue, but that gain fades. Over the last 20 of 200 more cycles the mean growth is 0.0068 with that haste, and 0.0053 without. No other step was followed so long."}}, "optB88-vdW": {"outcomes": {"50 °C": "no growth of RuSi", "75 to 225 °C": "no growth of RuSi, with solid C favoured", "250 to 650 °C": "no growth of RuSi, with solid SiC favoured"}, "°C": [100, 150, 200, 250, 300, 350, 400], "Ru in a cycle": [0, 0, 0, 0, 0.0076, 0, 0], "Si in a cycle": [0, 0, 0, 0, 0.011, 0, 0], "Ru from the precursor alone, with no sink for its carbon": [0, 0, 0, 0, 0.0091, 0.015, 0], "Ru from the precursor alone, if its residues can form solids, and its carbon graphite, with no barrier": [0, 0, 0, 0, 0.0091, 0.015, 0.029], "still_changing_in_the_last_cycle": "325 °C", "C left in broken ligands by its first dose": [6.3, 5.8, 5.6, 5.3, 5.4, 8.0, 8.7], "at_400_°C_where_the_cycles_give_no_growth": {"left_on_each_nm2": {"Si*": 15, "CCHCHCHC*": 1.2, "cyclo[CCCHCHCHCH]*": 1.2, "C2*": 0.6}, "most_limiting_step": "The face is still slowly filling with C, of which the doses remove less than they bring."}}, "RPBE": {"outcomes": {"50 to 650 °C": "no growth of RuSi"}, "°C": [100, 150, 200, 250, 300, 350, 400], "Ru in a cycle": [0, 0, 0, 0, 0, 0, 0], "Si in a cycle": [0, 0, 0, 0, 0, 0, 0], "Ru from the precursor alone, with no sink for its carbon": [0, 0, 0, 0, 0, 0, 0], "Ru from the precursor alone, if its residues can form solids, and its carbon graphite, with no barrier": [0, 0, 0, 0, 0, 0, 0], "C left in broken ligands by its first dose": [0, 0, 0, 0, 0, 0, 0], "at_400_°C_where_the_cycles_give_no_growth": {"left_on_each_nm2": {"Si*": 14}}}, "rev-vdW-DF2, if every adsorbate crowds every other": {"50 to 175 °C": "no growth of RuSi", "200 to 250 °C": "no growth of RuSi, with solid SiC favoured", "275 to 300 °C": "no growth of RuSi, with solid C favoured", "325 to 350 °C": "no growth of RuSi, with solid SiC favoured", "375 to 400 °C": "no growth of RuSi", "425 to 500 °C": "no growth of RuSi, with solid SiC favoured", "525 to 550 °C": "no growth of RuSi, with solid SiC favoured; the precursor by itself deposits more if its residues can form RuC (which is unstable to its elements at 300 °C, and so stands for an impure film)", "575 to 650 °C": "no growth of RuSi; the precursor by itself deposits more if its residues can form RuC (which is unstable to its elements at 300 °C, and so stands for an impure film)"}, "rev-vdW-DF2, if a metal atom can join or leave the film with one halogen, as at a kink": {"50 °C": "no growth of RuSi", "75 to 250 °C": "no growth of RuSi, with solid C favoured", "275 to 525 °C": "no growth of RuSi, with solid SiC favoured", "550 to 650 °C": "self-limited growth, off the film's composition, with solid C favoured"}}, "one_simulated_cycle": {"about": "Cycle 9 of rev-vdW-DF2's simulation at 550 °C, on each nm². Only the largest amounts are given.", "doses": [{"dose": "Ru(C6H6)(chd)", "gases_given_off_less_taken_up": {"H2(g)": 0.3, "C2H2(g)": 0.24, "C6H6(g)": 0.19, "Ru(C6H6)(chd)(g)": -0.17}, "left_after_its_purge": {"Si*": 14, "C2*": 4.0, "CCHCHCHC*": 0.064}, "change_in_solids": {"Ru2Si3(s)": 0.087}}, {"dose": "SiH3Cl", "gases_given_off_less_taken_up": {"H2(g)": 0.58, "SiH3Cl(g)": -0.48, "C2H2(g)": 0.24, "SiCl2(g)": 0.21, "Cl(g)": 0.032, "HCl(g)": 0.016}, "left_after_its_purge": {"Si*": 15, "C2*": 4.0, "C*": 0.093}, "change_in_solids": {}}]}, "simulated_window_up_to_400_°C": {"rev-vdW-DF2": "none", "r²SCAN+rVV10": "none", "optB88-vdW": "none", "RPBE": "none", "agreement": "No functional has one.", "rev-vdW-DF2, if every adsorbate crowds every other": "none", "rev-vdW-DF2, if a metal atom can join or leave the film with one halogen, as at a kink": "none"}}